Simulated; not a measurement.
{"material": "I4/mmm WSi₂(001) on P-6m2 NbN(10-10)", "family": "joints between two conductors", "design": {"substrate": "NbN P-6m2", "film": "WSi2", "fit": 1}, "method": "One abrupt interface between two stoichiometric slabs in vacuum, at 0 K, with the film strained to the substrate. Indices are on the axes of each space group's standard setting. Each crystal was relaxed beforehand in r²SCAN+rVV10 in VASP. The learned potential PET-MAD ranked its faces and endings, and with D3 chose the arrangement, and but for magnetic metals and some other magnets set the film's thinning and inner displacements and each slab's far face, which DFT holds as they are. r²SCAN+rVV10 in our DFT code (PAW, 480 eV, dipole correction) relaxed up to 6 Å on each side of the interface, and the same atoms of each slab alone, for up to three pairs of endings. The values are those of the pair with the highest work of separation less the cost of its two cuts, which is the potential's less what the bare slabs gain in DFT.", "check_against_measurements": {"summary": "The works were compared with published values for 30 pairs. The 6 pairs of solid elements, whose values rest on estimated surface energies, were 0.27 J/m² off (root mean square), but the 24 of a metal on a carbide, nitride or boride, mostly measured as liquid drops and then raised by 28% (the median by which the solid metals' calculated surface energies exceed their liquids' measured surface tensions), were 1.3 J/m² too high on average, and their differences hardly beat predicting none (1.15 against 1.26 J/m²). The work functions of 41 faces, nearly all of elements, were 0.31 eV off, and 0.11 eV too low on average. Works between other compounds, and the distance, are unchecked. About a fifth of the library was added after this comparison: most of its magnets, ordered alloys and semimetals, every crystal of over 24 atoms, and those with Pr, Nd or a noble gas.", "properties": {"work of separation": {"bar": "missed, with an error in a change of 1.18 J/m², against a bar of 0.45 and 1.44 for predicting no change", "least_change_taken_as_resolved": "1.45 J/m²"}, "contact potential": {"bar": "missed, with an error in a change of 0.41 eV, against a bar of 0.30 and 0.82 for predicting no change", "least_change_taken_as_resolved": "0.45 eV"}}}, "warnings": ["Nothing tests how far the two crystals would react in time, or whether this interface could be grown. Other faces, endings or oxygen contents can give very different values."], "substrate": {"formula": "NbN", "space_group": "P-6m2", "lattice_lengths_A": [2.948, 2.948, 2.873], "face": "(10-10)", "cells_in_the_ending": 1, "outer_planes_before_relaxing": "N, Nb at 0.9 Å, N at 2.6 Å", "on_the_relaxed_bare_face": "each element's outermost atom lies at a depth of 0.0 Å for N and 0.6 Å for Nb", "bare_work_function_eV": 5.58}, "film": {"formula": "WSi2", "space_group": "I4/mmm", "lattice_lengths_A": [3.204, 3.204, 7.795], "face": "(001)", "cells_in_the_ending": 1, "outer_planes_before_relaxing": "Si, W at 1.3 Å, Si at 2.6 Å", "on_the_relaxed_bare_face": "each element's outermost atom lies at a depth of 0.0 Å for Si and 1.2 Å for W", "note": "The lattice lengths are the unstrained crystal's, and the bare levels the strained film's.", "bare_work_function_eV": 4.58}, "fit": "4 cells of WSi₂(001) on 5 of NbN(10-10), with [010] along [1-21-6], in 42.3 Å² and 86 atoms; the film is strained by +2.9% and +0.3% in the plane and −0.4% along its normal", "values": {"work_of_separation_J_per_m2": 2.33, "shortest_distance_across_A": 1.83, "contact_potential_eV": -1.0}, "standard_errors": {}, "definitions": {"work_of_separation_J_per_m2": "The energy to part the interface into two relaxed slabs, with the film still strained.", "shortest_distance_across_A": "The shortest distance between an atom of the substrate and one of the film.", "contact_potential_eV": "The film's work function less the substrate's, on the bare faces that join."}, "search": ["the learned potential PET-MAD, with D3's dispersion, relaxed 32 placings, and has a work of separation of 2.31 J/m² for this one", "NbN ends, before relaxing and in one cell of its face, in N, Nb at 0.9 Å, N at 2.6 Å", "WSi₂ ends, before relaxing and in one cell of its face, in Si, W at 1.3 Å, Si at 2.6 Å"], "other_endings": [], "bonding": "shortest distance across 1.83 Å (Si–N, the film's atom first); contacts within 1.17 times their covalent radii and 0.7 Å of both atoms' shortest: Si–N 9.4 per nm² at 1.83–1.86 Å, W–Nb 2.4 per nm² at 3.79 Å", "structure": {"cell_A": [[-5.746, 2.948, 0.0], [-2.873, -5.896, 0.0], [0.0, 0.0, 36.0]], "symbols": "Nb N Nb N Nb N Nb N Nb N Nb N Nb N Nb N Nb N Nb N Nb N Nb N Nb N Nb N Nb N Nb N Nb N Nb N Nb N Nb N Nb N Nb N Nb N Nb N Nb N Si W Si Si W Si Si W Si Si W Si Si W Si Si W Si Si W Si Si W Si Si W Si Si W Si Si W Si Si W Si", "substrate_atoms": 50, "positions_from_the_learned_potential_A": [[-5.75, -0.0, 6.56], [-4.31, -1.48, 7.4], [-5.75, -1.48, 9.08], [-4.31, -2.95, 9.95], [-5.75, -0.0, 11.65], [-4.31, -1.47, 12.5], [-5.74, -1.47, 14.21], [-4.31, -2.94, 15.07], [-5.77, -2.94, 16.74], [-4.24, -1.4, 17.52], [-5.75, 2.95, 6.56], [-4.31, 1.47, 7.4], [-5.75, 1.47, 9.08], [-4.31, -0.0, 9.95], [-5.75, 2.95, 11.65], [-4.31, 1.47, 12.5], [-5.75, 1.47, 14.2], [-4.3, 0.0, 15.05], [-5.72, -0.01, 16.74], [-4.31, 1.47, 17.54], [-2.87, -0.0, 6.56], [-1.44, -1.48, 7.4], [-2.87, -1.48, 9.08], [-1.44, -2.95, 9.95], [-2.87, -0.0, 11.65], [-1.44, -1.47, 12.5], [-2.87, -1.48, 14.22], [-7.18, -0.01, 15.07], [-2.87, -2.95, 16.8], [-1.36, -1.54, 17.52], [-5.75, -2.95, 6.56], [-4.31, -4.43, 7.4], [-2.87, 1.47, 9.08], [-1.44, -0.0, 9.95], [-5.75, -2.95, 11.65], [-4.31, -4.42, 12.5], [-5.74, -4.42, 14.2], [-1.44, 0.0, 15.06], [-2.86, 0.03, 16.75], [-4.38, -4.35, 17.52], [-2.87, -2.95, 6.56], [-7.18, -1.48, 7.4], [-2.87, -4.42, 9.08], [-7.18, -2.95, 9.95], [-2.87, -2.95, 11.65], [-7.18, -1.47, 12.5], [-2.87, -4.42, 14.22], [-7.19, -2.95, 15.05], [-5.75, 2.92, 16.75], [-7.25, -1.55, 17.53], [-6.47, 0.74, 29.44], [-5.75, -1.47, 28.21], [-6.47, 0.74, 26.95], [-5.75, -1.46, 25.65], [-6.47, 0.75, 24.38], [-5.75, -1.46, 23.09], [-6.43, 0.74, 21.78], [-5.75, -1.46, 20.61], [-6.71, 0.92, 19.22], [-3.6, -0.73, 29.44], [-2.88, -2.94, 28.21], [-3.6, -0.73, 26.95], [-2.88, -2.94, 25.65], [-3.6, -0.73, 24.38], [-2.88, -2.94, 23.1], [-3.59, -0.69, 21.78], [-2.88, -2.94, 20.57], [-3.73, -0.98, 19.22], [-7.91, -2.2, 29.44], [-4.32, 1.48, 28.21], [-7.91, -2.2, 26.95], [-4.32, 1.48, 25.65], [-7.91, -2.2, 24.38], [-4.32, 1.48, 23.05], [-7.91, -2.24, 21.78], [-4.32, 1.48, 20.35], [-7.77, -1.96, 19.23], [-5.03, -3.68, 29.44], [-1.44, 0.01, 28.21], [-5.03, -3.68, 26.95], [-1.44, 0.01, 25.65], [-5.04, -3.68, 24.38], [-1.44, 0.01, 23.09], [-5.07, -3.67, 21.77], [-1.45, 0.01, 20.6], [-4.79, -3.86, 19.22]], "relaxed_positions_A": [[-5.75, -0.0, 6.56], [-4.31, -1.48, 7.4], [-5.75, -1.48, 9.08], [-4.31, -2.95, 9.95], [-5.75, 0.0, 11.65], [-4.31, -1.47, 12.5], [-5.75, -1.47, 14.2], [-4.3, -2.94, 15.07], [-5.78, -2.94, 16.73], [-4.23, -1.4, 17.51], [-5.75, 2.95, 6.56], [-4.31, 1.47, 7.4], [-5.75, 1.47, 9.08], [-4.31, -0.0, 9.95], [-5.75, 2.95, 11.65], [-4.31, 1.47, 12.5], [-5.75, 1.47, 14.19], [-4.3, -0.01, 15.04], [-5.72, -0.01, 16.73], [-4.31, 1.47, 17.38], [-2.87, -0.0, 6.56], [-1.44, -1.48, 7.4], [-2.87, -1.48, 9.08], [-1.44, -2.95, 9.95], [-2.87, 0.0, 11.65], [-1.44, -1.47, 12.5], [-2.87, -1.48, 14.21], [-7.19, -0.01, 15.07], [-2.87, -2.95, 16.79], [-1.35, -1.56, 17.51], [-5.75, -2.95, 6.56], [-4.31, -4.43, 7.4], [-2.87, 1.47, 9.08], [-1.44, -0.0, 9.95], [-5.75, -2.95, 11.65], [-4.31, -4.42, 12.5], [-5.74, -4.42, 14.19], [-1.44, 0.0, 15.06], [-2.86, 0.03, 16.74], [-4.39, -4.33, 17.51], [-2.87, -2.95, 6.56], [-7.18, -1.48, 7.4], [-2.87, -4.42, 9.08], [-7.18, -2.95, 9.95], [-2.87, -2.95, 11.65], [-7.18, -1.47, 12.5], [-2.87, -4.42, 14.21], [-7.19, -2.94, 15.04], [-5.76, 2.91, 16.74], [-7.27, -1.55, 17.51], [-6.46, 0.74, 29.45], [-5.75, -1.47, 28.21], [-6.46, 0.74, 26.95], [-5.75, -1.47, 25.66], [-6.47, 0.74, 24.38], [-5.75, -1.47, 23.09], [-6.42, 0.71, 21.79], [-5.75, -1.47, 20.55], [-6.68, 0.85, 19.24], [-3.59, -0.73, 29.45], [-2.87, -2.95, 28.21], [-3.59, -0.74, 26.95], [-2.87, -2.94, 25.66], [-3.59, -0.73, 24.38], [-2.88, -2.94, 23.12], [-3.57, -0.68, 21.79], [-2.88, -2.95, 20.58], [-3.7, -1.0, 19.23], [-7.9, -2.21, 29.45], [-4.31, 1.48, 28.21], [-7.9, -2.21, 26.95], [-4.31, 1.48, 25.66], [-7.9, -2.21, 24.38], [-4.31, 1.48, 23.08], [-7.92, -2.26, 21.79], [-4.31, 1.48, 20.46], [-7.79, -1.94, 19.23], [-5.03, -3.68, 29.45], [-1.44, 0.0, 28.21], [-5.03, -3.68, 26.95], [-1.44, 0.0, 25.66], [-5.03, -3.68, 24.38], [-1.44, 0.01, 23.09], [-5.07, -3.64, 21.79], [-1.44, 0.0, 20.51], [-4.82, -3.79, 19.23]], "largest_force_eV_per_A": 0.071}, "run_times": ["structure search with the learned potential PET-MAD and D3 (86 atoms): 170 s on 16 vCPUs (AMD EPYC).", "r²SCAN+rVV10 relaxation of a slab in our DFT code, 3 runs (36 to 86 atoms): 43 to 321 s each on 16 vCPUs (AMD EPYC).", "r²SCAN+rVV10 single point of a slab in our DFT code, 3 runs (36 to 86 atoms): 24 to 163 s each on 16 vCPUs (AMD EPYC)."]}